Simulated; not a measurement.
{"material": "Ta(110) on Li₃PO₄(010) (lithiophosphate structure)", "family": "metal films on ceramics with which they would react", "design": {"metal": "Ta(110)", "substrate": "Li3PO4(010)"}, "interface": "Ta(110) on Li₃PO₄(010) (lithiophosphate structure)", "metal_structure": "bcc", "model": "A clean film on a clean face, at 0 K. It is strained to a common cell with at least six of its atoms to a layer, and never to a smaller one or a multiple of that, even where the two lattices match, so it usually meets the face at many different sites. The work of adhesion is the work to part them, or twice the metal's surface energy if that is less. The contact angle follows from it by the Young–Dupré equation.", "method": "r²SCAN+rVV10 with PAW at 450 eV, in the DFT code. The learned potential PET-MAD searched for the face's reconstruction and the film's placing, and DFT relaxed the lowest that it found, with the ceramic's lower half held and the film's outer layers rigid. There is no dipole correction. Each material's crystal and surface energy, and an insulator's band edges, were calculated once beforehand, and aren't among this design's timed runs.", "check_against_measurements": {"summary": "This method failed its check. On 45 pairs that would react, changes in the work of adhesion were 1.3 J/m² from those of liquid drops, mostly read at second hand, where 0.45 was allowed and predicting none gives 0.94. Under half of the large changes had the right sign. The drops' works were divided by 0.78, for temperature. A real drop lies on the products of its reaction, while this film lies on the unreacted crystal. The angle was not scored, and the height and any barrier are unchecked.", "properties": {}}, "known_limit": "The work to part is the strained film's, while the metal's surface energy is the unstrained one. The contact angle, the cap on the work of adhesion and any interface energy therefore mix the two, and may be biased where the strain changes the film's area by over 5%, as it does in this cell. The size of that bias wasn't calculated.", "caution": "Some of these results are doubtful; see the notes after them.", "work_of_adhesion_J_per_m2": 0.87, "work_to_part_J_per_m2": 0.87, "work_to_part_before_sides_relax_J_per_m2": 1.39, "work_to_part_by_PET_MAD_J_per_m2": 0.81, "given_back_as_sides_relax_J_per_m2": {"film": 0.32, "ceramic": 0.21}, "contact_angle_degrees": 134, "metal_surface_energy_J_per_m2": 2.86, "ceramic_surface_energy_mean_of_both_faces_J_per_m2": 0.69, "first_layer_above_highest_ceramic_atom_angstrom": 2.36, "first_layer_to_nearest_ceramic_atom": {"Ta–Li": {"least_angstrom": 2.9, "mean_angstrom": 3.01, "film_atoms": 14, "film_atoms_near_the_least": 13, "near_means_within_angstrom": 0.35}, "Ta–O": {"least_angstrom": 2.21, "mean_angstrom": 2.99, "film_atoms": 14, "film_atoms_near_the_least": 6, "near_means_within_angstrom": 0.35}, "Ta–P": {"least_angstrom": 3.29, "mean_angstrom": 3.93, "film_atoms": 14, "film_atoms_near_the_least": 6, "near_means_within_angstrom": 0.35}}, "in_the_top_angstrom_of_a_cell_of_the_bare_face": "3 O, 3 Li and 1 P", "area_angstrom2": 116.6, "film_principal_strains": [0.0501, 0.033], "angle_as_laid_between_film_shortest_in_plane_bond_and_face_shortest_repeat_degrees": 35.7, "k_mesh": [5, 1, 1], "electron_barrier_with_HSE06_edges_eV": 3.24, "ceramic_HSE06_gap_on_its_mesh_eV": 8.09, "barrier_range_over_the_middle_atoms_eV": 0.82, "barrier_definition": "The bulk's HSE06 conduction edge, lined up on the electrostatic potential at the slab's middle atoms, less the slab's r²SCAN+rVV10 Fermi level. The range is the span of those atoms' line-ups. That span is between single sites of a thin, relaxed slab, and isn't the mean's error. In 173 test designs the innermost atoms alone moved the mean by at most about 0.25 eV.", "bulk_HSE06_and_r2SCAN_edges_seconds_on_16_CPUs": 37, "crystals": ["Li₃PO₄ is indexed in Pmn21, with a = 6.056 Å, b = 5.193 Å, c = 4.814 Å, as DFT relaxed it. It started from the Crystallography Open Database's entry 9012500, which PET-MAD relaxed first."], "structure_relaxed_by_PET_MAD": {"cell_angstrom": [[4.814, 0.0, 0.0], [0.0, 24.224, 0.0], [0.0, 0.0, 28.836]], "elements": ["Li", "Li", "Li", "Li", "Li", "Li", "Li", "Li", "O", "O", "O", "O", "O", "O", "O", "O", "O", "O", "O", "O", "P", "P", "P", "P", "Li", "Li", "Li", "Li", "O", "O", "O", "O", "O", "O", "O", "O", "Li", "Li", "Li", "Li", "P", "P", "P", "P", "O", "O", "O", "O", "O", "O", "O", "O", "O", "O", "O", "O", "Li", "Li", "Li", "Li", "Li", "Li", "Li", "Li", "Li", "Li", "Li", "Li", "Li", "Li", "Li", "Li", "O", "O", "O", "O", "O", "O", "O", "O", "O", "O", "O", "O", "P", "P", "P", "P", "Li", "Li", "Li", "Li", "O", "O", "O", "O", "O", "O", "O", "O", "Li", "Li", "Li", "Li", "P", "P", "P", "P", "O", "O", "O", "O", "O", "O", "O", "O", "O", "O", "O", "O", "Li", "Li", "Li", "Li", "Li", "Li", "Li", "Li", "Ta", "Ta", "Ta", "Ta", "Ta", "Ta", "Ta", "Ta", "Ta", "Ta", "Ta", "Ta", "Ta", "Ta", "Ta", "Ta", "Ta", "Ta", "Ta", "Ta", "Ta", "Ta", "Ta", "Ta", "Ta", "Ta", "Ta", "Ta", "Ta", "Ta", "Ta", "Ta", "Ta", "Ta", "Ta", "Ta", "Ta", "Ta", "Ta", "Ta", "Ta", "Ta", "Ta", "Ta", "Ta", "Ta", "Ta", "Ta", "Ta", "Ta", "Ta", "Ta", "Ta", "Ta", "Ta", "Ta"], "positions_angstrom": [[0.079, 1.494, 5.554], [0.079, 7.551, 5.554], [0.079, 13.607, 5.554], [0.079, 19.663, 5.554], [0.078, 4.559, 5.559], [0.078, 10.615, 5.559], [0.078, 16.672, 5.559], [0.078, 22.728, 5.559], [1.936, 1.28, 5.5], [1.936, 7.336, 5.5], [1.936, 13.392, 5.5], [1.936, 19.448, 5.5], [1.937, 4.775, 5.501], [1.937, 10.831, 5.501], [1.937, 16.888, 5.501], [1.937, 22.944, 5.501], [3.994, 0.001, 6.161], [3.994, 6.057, 6.161], [3.994, 12.113, 6.161], [3.994, 18.169, 6.161], [2.44, -0.0, 6.186], [2.44, 6.056, 6.186], [2.44, 12.112, 6.186], [2.44, 18.168, 6.186], [2.407, 3.028, 6.254], [2.407, 9.084, 6.254], [2.407, 15.14, 6.254], [2.407, 21.196, 6.254], [4.375, 3.028, 6.551], [4.375, 9.084, 6.551], [4.375, 15.14, 6.551], [4.375, 21.196, 6.551], [1.975, 24.224, 7.674], [1.975, 6.055, 7.674], [1.975, 12.112, 7.674], [1.975, 18.168, 7.674], [0.003, -0.0, 7.948], [0.003, 6.056, 7.948], [0.003, 12.112, 7.948], [0.003, 18.168, 7.948], [0.051, 3.028, 8.024], [0.051, 9.084, 8.024], [0.051, 15.14, 8.024], [0.051, 21.196, 8.024], [1.588, 3.029, 8.049], [1.588, 9.085, 8.049], [1.588, 15.141, 8.049], [1.588, 21.197, 8.049], [4.346, 1.761, 8.741], [4.346, 7.818, 8.741], [4.346, 13.874, 8.741], [4.346, 19.93, 8.741], [4.346, 4.295, 8.741], [4.346, 10.351, 8.741], [4.346, 16.407, 8.741], [4.346, 22.463, 8.741], [2.415, 1.497, 8.813], [2.415, 7.553, 8.813], [2.415, 13.609, 8.813], [2.415, 19.665, 8.813], [2.415, 4.559, 8.813], [2.415, 10.615, 8.813], [2.415, 16.671, 8.813], [2.415, 22.727, 8.813], [-0.006, 1.463, 10.612], [-0.029, 7.583, 10.655], [-0.004, 13.7, 10.613], [0.033, 19.707, 10.517], [-0.026, 4.491, 10.654], [-0.02, 10.648, 10.634], [0.027, 16.642, 10.53], [0.019, 22.679, 10.566], [1.945, 1.223, 10.742], [1.94, 7.312, 10.772], [1.942, 13.442, 10.704], [1.939, 19.438, 10.614], [1.943, 4.756, 10.765], [1.945, 10.9, 10.764], [1.939, 16.894, 10.631], [1.948, 22.918, 10.658], [3.996, -0.064, 11.442], [3.982, 6.033, 11.52], [3.988, 12.191, 11.482], [4.014, 18.173, 11.236], [2.455, -0.069, 11.421], [2.437, 6.032, 11.488], [2.444, 12.191, 11.455], [2.481, 18.172, 11.299], [2.375, 2.953, 11.552], [2.367, 9.127, 11.554], [2.409, 15.202, 11.456], [2.436, 21.167, 11.359], [4.316, 2.891, 11.928], [4.311, 9.159, 11.925], [4.341, 15.236, 11.829], [4.36, 21.194, 11.722], [1.945, -0.152, 12.883], [1.918, 6.02, 12.953], [1.929, 12.253, 12.918], [2.008, 18.183, 12.762], [0.018, -0.228, 13.218], [-0.012, 6.015, 13.362], [0.002, 12.309, 13.287], [0.116, 18.179, 12.892], [0.026, 2.818, 13.366], [0.018, 9.198, 13.366], [0.066, 15.395, 13.258], [0.095, 21.007, 13.144], [1.56, 2.851, 13.359], [1.553, 9.181, 13.36], [1.597, 15.324, 13.234], [1.624, 21.085, 13.113], [4.35, 1.514, 14.098], [4.308, 7.928, 14.128], [4.331, 14.205, 14.125], [4.423, 19.7, 13.752], [4.304, 4.073, 14.14], [4.33, 10.492, 14.106], [4.402, 16.712, 13.906], [4.366, 22.153, 14.077], [2.351, 1.234, 14.081], [2.326, 7.559, 14.075], [2.387, 13.815, 14.023], [2.547, 19.599, 13.83], [2.337, 4.46, 14.073], [2.335, 10.806, 14.086], [2.477, 16.871, 13.961], [2.437, 22.523, 13.963], [4.381, 10.989, 16.285], [6.788, 12.646, 16.69], [4.371, 14.264, 16.278], [6.779, 16.099, 16.736], [4.379, 17.864, 16.335], [6.764, 19.796, 16.714], [4.37, 21.775, 16.252], [6.794, 23.455, 16.699], [4.384, 25.176, 16.291], [6.778, 26.829, 16.723], [4.378, 28.589, 16.276], [6.783, 30.181, 16.663], [4.377, 31.779, 16.273], [6.776, 9.294, 16.718], [4.367, 9.337, 18.657], [6.773, 11.043, 18.773], [4.369, 12.75, 18.696], [6.773, 14.493, 18.753], [4.365, 16.264, 18.599], [6.771, 18.01, 18.704], [4.363, 19.758, 18.563], [6.771, 21.53, 18.704], [4.369, 23.287, 18.65], [6.773, 25.027, 18.766], [4.368, 26.748, 18.656], [6.772, 28.46, 18.77], [4.37, 30.161, 18.719], [6.771, 31.857, 18.772], [4.362, 11.105, 21.005], [6.769, 12.836, 21.005], [4.362, 14.566, 21.005], [6.769, 16.296, 21.005], [4.362, 18.027, 21.005], [6.769, 19.757, 21.005], [4.362, 21.487, 21.005], [6.769, 23.218, 21.005], [4.362, 24.948, 21.005], [6.769, 26.678, 21.005], [4.362, 28.408, 21.005], [6.769, 30.139, 21.005], [4.362, 31.869, 21.005], [6.769, 9.375, 21.005], [4.362, 9.375, 23.336], [6.769, 11.105, 23.336], [4.362, 12.836, 23.336], [6.769, 14.566, 23.336], [4.362, 16.296, 23.336], [6.769, 18.027, 23.336], [4.362, 19.757, 23.336], [6.769, 21.487, 23.336], [4.362, 23.218, 23.336], [6.769, 24.948, 23.336], [4.362, 26.678, 23.336], [6.769, 28.408, 23.336], [4.362, 30.139, 23.336], [6.769, 31.869, 23.336]]}, "structure_relaxed_by_DFT": {"cell_angstrom": [[4.814, 0.0, 0.0], [0.0, 24.224, 0.0], [0.0, 0.0, 28.836]], "elements": ["Li", "Li", "Li", "Li", "Li", "Li", "Li", "Li", "O", "O", "O", "O", "O", "O", "O", "O", "O", "O", "O", "O", "P", "P", "P", "P", "Li", "Li", "Li", "Li", "O", "O", "O", "O", "O", "O", "O", "O", "Li", "Li", "Li", "Li", "P", "P", "P", "P", "O", "O", "O", "O", "O", "O", "O", "O", "O", "O", "O", "O", "Li", "Li", "Li", "Li", "Li", "Li", "Li", "Li", "Li", "Li", "Li", "Li", "Li", "Li", "Li", "Li", "O", "O", "O", "O", "O", "O", "O", "O", "O", "O", "O", "O", "P", "P", "P", "P", "Li", "Li", "Li", "Li", "O", "O", "O", "O", "O", "O", "O", "O", "Li", "Li", "Li", "Li", "P", "P", "P", "P", "O", "O", "O", "O", "O", "O", "O", "O", "O", "O", "O", "O", "Li", "Li", "Li", "Li", "Li", "Li", "Li", "Li", "Ta", "Ta", "Ta", "Ta", "Ta", "Ta", "Ta", "Ta", "Ta", "Ta", "Ta", "Ta", "Ta", "Ta", "Ta", "Ta", "Ta", "Ta", "Ta", "Ta", "Ta", "Ta", "Ta", "Ta", "Ta", "Ta", "Ta", "Ta", "Ta", "Ta", "Ta", "Ta", "Ta", "Ta", "Ta", "Ta", "Ta", "Ta", "Ta", "Ta", "Ta", "Ta", "Ta", "Ta", "Ta", "Ta", "Ta", "Ta", "Ta", "Ta", "Ta", "Ta", "Ta", "Ta", "Ta", "Ta"], "positions_angstrom": [[0.079, 1.494, 5.554], [0.079, 7.551, 5.554], [0.079, 13.607, 5.554], [0.079, 19.663, 5.554], [0.078, 4.559, 5.559], [0.078, 10.615, 5.559], [0.078, 16.672, 5.559], [0.078, 22.728, 5.559], [1.936, 1.28, 5.5], [1.936, 7.336, 5.5], [1.936, 13.392, 5.5], [1.936, 19.448, 5.5], [1.937, 4.775, 5.501], [1.937, 10.831, 5.501], [1.937, 16.888, 5.501], [1.937, 22.944, 5.501], [3.994, 0.001, 6.161], [3.994, 6.057, 6.161], [3.994, 12.113, 6.161], [3.994, 18.169, 6.161], [2.44, -0.0, 6.186], [2.44, 6.056, 6.186], [2.44, 12.112, 6.186], [2.44, 18.168, 6.186], [2.407, 3.028, 6.254], [2.407, 9.084, 6.254], [2.407, 15.14, 6.254], [2.407, 21.196, 6.254], [4.375, 3.028, 6.551], [4.375, 9.084, 6.551], [4.375, 15.14, 6.551], [4.375, 21.196, 6.551], [1.975, 24.224, 7.674], [1.975, 6.055, 7.674], [1.975, 12.112, 7.674], [1.975, 18.168, 7.674], [0.003, -0.0, 7.948], [0.003, 6.056, 7.948], [0.003, 12.112, 7.948], [0.003, 18.168, 7.948], [0.051, 3.028, 8.024], [0.051, 9.084, 8.024], [0.051, 15.14, 8.024], [0.051, 21.196, 8.024], [1.588, 3.029, 8.049], [1.588, 9.085, 8.049], [1.588, 15.141, 8.049], [1.588, 21.197, 8.049], [4.346, 1.761, 8.741], [4.346, 7.818, 8.741], [4.346, 13.874, 8.741], [4.346, 19.93, 8.741], [4.346, 4.295, 8.741], [4.346, 10.351, 8.741], [4.346, 16.407, 8.741], [4.346, 22.463, 8.741], [2.415, 1.497, 8.813], [2.415, 7.553, 8.813], [2.415, 13.609, 8.813], [2.415, 19.665, 8.813], [2.415, 4.559, 8.813], [2.415, 10.615, 8.813], [2.415, 16.671, 8.813], [2.415, 22.727, 8.813], [-0.014, 1.47, 10.644], [-0.029, 7.591, 10.689], [0.005, 13.649, 10.602], [0.035, 19.692, 10.536], [-0.028, 4.493, 10.689], [-0.015, 10.619, 10.651], [0.034, 16.624, 10.541], [0.008, 22.668, 10.596], [1.94, 1.231, 10.724], [1.938, 7.319, 10.749], [1.939, 13.394, 10.647], [1.943, 19.427, 10.603], [1.938, 4.763, 10.746], [1.94, 10.858, 10.73], [1.943, 16.887, 10.608], [1.939, 22.92, 10.641], [3.98, -0.063, 11.446], [3.97, 6.041, 11.523], [3.979, 12.152, 11.454], [4.02, 18.158, 11.225], [2.437, -0.066, 11.413], [2.423, 6.04, 11.479], [2.436, 12.154, 11.42], [2.484, 18.158, 11.295], [2.369, 2.962, 11.588], [2.368, 9.121, 11.591], [2.423, 15.162, 11.406], [2.426, 21.155, 11.394], [4.33, 2.918, 11.92], [4.33, 9.16, 11.923], [4.361, 15.153, 11.722], [4.362, 21.164, 11.711], [1.901, -0.139, 12.86], [1.881, 6.036, 12.929], [1.899, 12.225, 12.867], [2.011, 18.16, 12.754], [-0.019, -0.218, 13.281], [-0.049, 6.033, 13.413], [-0.023, 12.298, 13.296], [0.115, 18.157, 12.941], [0.005, 2.846, 13.379], [0.004, 9.22, 13.384], [0.067, 15.32, 13.165], [0.072, 20.998, 13.152], [1.546, 2.873, 13.408], [1.545, 9.196, 13.413], [1.602, 15.248, 13.154], [1.606, 21.072, 13.138], [4.3, 1.556, 14.084], [4.267, 7.965, 14.13], [4.309, 14.143, 14.03], [4.406, 19.698, 13.782], [4.266, 4.097, 14.132], [4.297, 10.507, 14.093], [4.4, 16.622, 13.792], [4.313, 22.17, 14.023], [2.344, 1.226, 14.071], [2.318, 7.545, 14.076], [2.381, 13.754, 13.966], [2.522, 19.552, 13.879], [2.318, 4.52, 14.074], [2.339, 10.847, 14.074], [2.515, 16.776, 13.889], [2.388, 22.56, 13.955], [4.354, 11.145, 16.338], [6.742, 12.753, 16.663], [4.255, 14.29, 16.242], [6.609, 16.162, 16.67], [3.876, 18.114, 16.528], [6.601, 20.063, 16.666], [4.254, 21.964, 16.236], [6.741, 23.507, 16.662], [4.349, 25.118, 16.345], [6.746, 26.875, 16.665], [4.36, 28.701, 16.306], [6.757, 30.245, 16.648], [4.361, 31.788, 16.307], [6.744, 9.382, 16.662], [4.339, 9.424, 18.578], [6.744, 11.131, 18.738], [4.328, 12.863, 18.683], [6.745, 14.6, 18.733], [4.297, 16.343, 18.545], [6.699, 18.121, 18.661], [4.298, 19.902, 18.548], [6.748, 21.641, 18.726], [4.329, 23.38, 18.675], [6.745, 25.119, 18.738], [4.339, 26.83, 18.578], [6.743, 28.522, 18.735], [4.34, 30.239, 18.711], [6.743, 31.957, 18.735], [4.338, 11.202, 20.884], [6.745, 12.933, 20.884], [4.338, 14.663, 20.884], [6.745, 16.393, 20.884], [4.338, 18.124, 20.884], [6.745, 19.854, 20.884], [4.338, 21.584, 20.884], [6.745, 23.314, 20.884], [4.338, 25.045, 20.884], [6.745, 26.775, 20.884], [4.338, 28.506, 20.884], [6.745, 30.236, 20.884], [4.338, 31.966, 20.884], [6.745, 9.472, 20.884], [4.338, 9.472, 23.214], [6.745, 11.202, 23.214], [4.338, 12.933, 23.214], [6.745, 14.663, 23.214], [4.338, 16.393, 23.214], [6.745, 18.124, 23.214], [4.338, 19.854, 23.214], [6.745, 21.584, 23.214], [4.338, 23.315, 23.214], [6.745, 25.045, 23.214], [4.338, 26.775, 23.214], [6.745, 28.506, 23.214], [4.338, 30.236, 23.214], [6.745, 31.966, 23.214]]}, "notes_on_the_results": {"warnings": ["The ceramic's top, from which the height is taken, is at its highest O, and 0.22 Å above the bare face's. Of the atoms in its outer 1 Å, 8 of 13 O have risen by 0.11 to 0.23 Å, 8 of 12 Li have risen by 0.10 to 0.25 Å, 2 of 4 P have risen by 0.16 Å, 3 of 13 O have sunk by 0.11 to 0.12 Å and 1 of 12 Li has sunk by 0.23 Å. The rest have kept their heights within 0.1 Å.", "By PET-MAD's energies of known phases, these two would react, by 0.32 eV an atom. This is their contact before any new phase has grown."]}, "run_times": ["search of a film's placings with PET-MAD (184 atoms): 139 s on 16 vCPUs (Intel Xeon).", "r²SCAN+rVV10 relaxation of a slab, 5 runs (56 to 184 atoms): 51 to 1,410 s each on 16 vCPUs (AMD EPYC, Intel Xeon).", "r²SCAN+rVV10 levels of a slab (184 atoms): 94 s on 16 vCPUs (Intel Xeon)."]}